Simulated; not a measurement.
{"formula": "RuPdCuGe", "space_group": "F-43m", "property": "relaxed structure and formation energy", "method": {"name": "r²SCAN", "program": "dft", "known_error": "On alloys and other crystals with few anions or none in our tests, it missed measured formation enthalpies by 0.05 eV per atom and volumes by 1.5% on average. Its competing phases and elements may have used any of our builds. Put on one zero, their energies agreed within 0.13 meV per atom in nine of ten, but about one magnetic run in fifty ended in another state."}, "notes": ["A learned potential took the relaxation's first steps, and DFT finished it. No distortion of lower symmetry was looked for, except any that an order of spins or orbitals brings, so the crystal may be unstable against one.", "The hull is built from a list of measured and predicted phases of these elements, in the same method. Most of those were relaxed by a learned potential and then loosely by DFT, which in a few left the potential's cell as it was.", "In our tests the cohesive energies of 22 transition metals missed by 0.4 eV per atom on average, and a compound carries its elements' errors in proportion.", "The states at the Fermi level are averaged over about 0.1 eV.", "Our list of phases has no other structure of this formula, so none was compared."], "structure": {"cell": {"a": 5.976}, "sites": [["Ru", "4a", 0, 0, 0], ["Pd", "4b", 0.5, 0.5, 0.5], ["Cu", "4c", 0.25, 0.25, 0.25], ["Ge", "4d", 0.75, 0.75, 0.75]], "relaxed_in": "r²SCAN", "before_relaxation": {"source": "a calculated one from the Alexandria database", "space_group": "F-43m", "cell": {"a": 6.045}, "sites": [["Ru", "4a", 0, 0, 0], ["Pd", "4b", 0.5, 0.5, 0.5], ["Cu", "4c", 0.25, 0.25, 0.25], ["Ge", "4d", 0.75, 0.75, 0.75]]}}, "values": {"formation_energy_eV_per_atom": -0.167, "energy_above_hull_meV_per_atom": 96, "cohesive_energy_eV_per_atom": 4.71, "band_gap_eV": 0.0, "states_at_fermi_level_per_eV_per_atom": 0.42, "unenhanced_sommerfeld_coefficient_mJ_per_K2_per_mol_of_atoms": 0.98, "density_g_per_cm3": 10.7, "volume_Å3_per_atom": 13.34, "magnetic_order": "none", "dimensions_of_bonding": 3, "is_polar": false, "nearest_neighbours_Å": {"Pd–Cu": 2.59, "Ru–Cu": 2.59, "Ru–Ge": 2.59}, "neighbours": {"Ru": "4 Cu at 2.59 Å, 4 Ge at 2.59 Å and 6 Pd at 2.99 Å", "Pd": "4 Cu at 2.59 Å, 4 Ge at 2.59 Å and 6 Ru at 2.99 Å", "Cu": "4 Pd at 2.59 Å, 4 Ru at 2.59 Å and 6 Ge at 2.99 Å", "Ge": "4 Ru at 2.59 Å, 4 Pd at 2.59 Å and 6 Cu at 2.99 Å"}, "lowest_mixture_of_other_formulas": [{"formula": "Pd2Ge", "space_group": "P-62m", "share_of_atoms": 0.375, "formation_energy_eV_per_atom": -0.522, "structure_is_from": "the Materials Project"}, {"formula": "Cu", "share_of_atoms": 0.25}, {"formula": "Ru2Ge3", "space_group": "Pbcn", "share_of_atoms": 0.208, "formation_energy_eV_per_atom": -0.326, "structure_is_from": "the Materials Project"}, {"formula": "Ru", "share_of_atoms": 0.167}], "energy_above_that_mixture_meV_per_atom": 96}, "notes_on_the_results": {"notes": ["The formation energy is relative to hcp Ru, fcc Pd (ferromagnetic in r²SCAN, unlike the real metal; the moments lower that metal by about 10 meV per Pd atom), fcc Cu and diamond Ge.", "No lower state came from starting with parallel or opposed spins."]}, "run_times": {"relaxation_and_ground_state": ["The learned potential PET-MAD, first guess at the structure, which DFT may not use (4 atoms): 11 s on 4 vCPUs (Intel Xeon).", "r²SCAN single point, 8 runs: from 6 s (4 atoms, 9×9×9 k-mesh, light settings) to 38 s (8 atoms, 432 k-points, spin-polarised, light settings) on 4 vCPUs (Intel Xeon), summing to 1.9 min.", "r²SCAN relaxation, 2 runs (4 atoms): 11 s (9×9×9 k-mesh, 3 steps) and 22 s (16×16×16 k-mesh, 4 steps) on 4 vCPUs (Intel Xeon).", "r²SCAN single point with band energies (4 atoms, 9×9×9 k-mesh, bands at 145 k-points): 13 s on 4 vCPUs (Intel Xeon).", "Together these used 12 vCPU-minutes."]}}